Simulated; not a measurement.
{"material": "perovskite BaTiO₃ with 5 Sn for Ti in 8 formula units, with its cations in a quasi-random order, stress-free", "wanted": "its permittivity, soft modes and gap, as a capacitor's dielectric", "series": ["perovskite BaTiO₃ with 5 M for Ti in 8 formula units, with its cations in a quasi-random order, stress-free: M changes", "perovskite ATiO₃ with 5 Sn for Ti in 8 formula units, with its cations in a quasi-random order, stress-free: A changes", "perovskite BaTiO₃ with n times 1 Sn for Ti, with its cations in a quasi-random order, stress-free: the share changes"], "method": "Plane-wave PAW DFT in VASP 6.6.1 (a patched build, r10), at 0 K and without spin, in a neutral periodic cell, Ba₈Ti₃Sn₅O₂₄. It has a cutoff of 600 eV, mostly the GW potentials, a correction for Pulay stress, and 8 k-points, moved a quarter of a step off Γ. Its cations' order is the one in that cell whose pair correlations are nearest to a random alloy's. The learned potential PET-MAD searched for distortions from 34 shaken starts, and PBEsol relaxed its lowest minimum. As the cell repeats, its remaining Ti atoms form endless sheets of sites under 4 Å apart. Each functional relaxed the atoms and the lattice itself, and went on downhill wherever a vibration at Γ was unstable, alone or with a strain, whose stiffness was taken from the learned potential. So only distortions with this cell's period were tried. Force constants are by central differences: along all 117 directions in PBEsol, and along the soft and polar ones (15 in r²SCAN+rVV10 and 13 in the LDA) in the others, with PBEsol's between the rest. Optical permittivities and Born charges are by perturbation theory, which VASP doesn't have for meta-GGAs. So each permittivity that is labelled r²SCAN+rVV10 has that functional's structure and forces, but PBEsol's optical part and Born charges on that structure. For fields of 1 MV/cm, the atoms are relaxed at fixed strain under the field's forces on their zero-field Born charges, with the symmetry that the field leaves. Gaps are on a finer mesh through Γ. A hybrid's is for the r²SCAN+rVV10 structure, as PBEsol's gap there plus the hybrid's change from it on a coarse mesh. The dielectric-dependent hybrid is PBE0 with its share of exact exchange set to 1 over PBEsol's mean optical permittivity there.", "definitions": "Permittivities are relative and at fixed strain, for one domain with classical ions at 0 K, and have no part from moving walls, hopping defects or carriers. a, b and c are the conventional axes of the ideal perovskite structure, as this cell deforms them. Where it shears them, values along a, b and c are along the three perpendicular directions that lie nearest to them. A mean is a third of the trace. A numerical range is for every force constant being 0.1 eV/Å² stiffer or softer, and a permittivity is given as over a value where a direction that carries a dipole is too flat to resolve. The permittivity between two fields is the change in electric displacement over the change in field, each applied to the relaxed cell. An axis's soft mode is the lowest transverse vibration that gives at least a tenth of the ions' permittivity along it, or else the one that gives most. Where several give about a tenth, a slight change in the forces can change which that is. A negative frequency is an imaginary one. A polar distortion is one that allows a polarisation which the ions on their ideal sites wouldn't, and may be only a dopant's off-centring. Shifts are from the nearest ideal sites, less the anions' mean shift. Their polarisation has no part from the electrons, and includes that of the atoms that move around a dopant or vacancy, which isn't ferroelectricity. Space groups hold within 0.012 Å, and coordinations are Hoppe's effective ones. A cell's framework is the bonds of the cations on Ti's sites, up to 1.3 times each one's mean length. The cell counts as its phase while it keeps most of the ideal framework's bonds, gains few others, and keeps roughly its shape, so it may be tilted, distorted, or rebuilt around a dopant.", "known_errors": ["Against measurements, where the first method is judged by marks that were set beforehand. In these checks alone, a cell with any polar distortion counts as having a 1/ε of 0, since none of the measured crystals is ferroelectric.", "1/ε of zirconates, hafnates, scandates and like perovskites at room temperature, in r²SCAN+rVV10, PBEsol and the LDA: 22 values are off by a mean 10%, 13% and 11%, or with signs −2.5%, −8% and −2.3% (mark 20%). That passes.", "1/ε between undoped oxides or their axes, in r²SCAN+rVV10, PBEsol and the LDA: 20 changes are off by 23%, 24% and 26% of their mean size (mark 50%); the sign is right in 20, 20 and 20 of 20 (mark 80%). That passes. Scored again afterwards, with each polar cell's own permittivity: 20 changes are off by 24%, 26% and 26% of their mean size; the sign is right in 20, 19 and 20 of 20.", "1/ε with doping or alloying, in rutile, perovskites and MgO, where Al in rutile has only a sign, in r²SCAN+rVV10, PBEsol and the LDA: 7 changes are off by 132%, 122% and 136% of their mean size (mark 50%); the sign is right in 8, 5 and 7 of 10 (mark 80%). That misses. Scored again afterwards, with each polar cell's own permittivity: 7 changes are off by 62%, 72% and 63% of their mean size; the sign is right in 8, 6 and 7 of 10.", "The permittivity in a field has no check against measurements for such oxides.", "Undoped oxides' soft modes at room temperature, in r²SCAN+rVV10, PBEsol and the LDA: 11 values are off by a mean 17%, 27% and 15%, or with signs −14%, −27% and −9% (mark 15%). That misses.", "Undoped oxides' lattice constants at room temperature, in r²SCAN+rVV10, PBEsol and the LDA: 12 values are off by a mean 0.2%, 0.3% and 1.2%, or with signs −0.2%, −0.3% and −1.2% (mark 0.5%). That passes.", "Undoped oxides' optical permittivity, which for the first method is PBEsol's on its structure, in r²SCAN+rVV10, PBEsol and the LDA: 7 values are off by a mean 15%, 16% and 15%, or with signs 15%, 16% and 15% (mark 10%). That misses.", "Undoped oxides' gaps, mostly optical ones, in HSE06, the dielectric-dependent hybrid, r²SCAN+rVV10, PBEsol and the LDA: 18 values are off by a mean 8%, 6%, 29%, 42% and 40%, or with signs −2.6%, 3.0%, −29%, −42% and −40% (mark 10%); 11 changes are off by 38%, 20%, 38%, 48% and 43% of their mean size (mark 50%); the sign is right in 10, 11, 10, 9 and 10 of 11 (mark 80%). That passes.", "A ferroelectric cell's permittivity is that of one frozen domain. So a dopant or strain that makes it more polar can lower it here, and yet raise it at room temperature, by bringing the Curie point nearer. No such permittivity has a check against measurements.", "A finer k-mesh moved a soft mode's force constant by up to 0.1 eV/Å² in rutile, anatase and SrTiO₃, which is about 3% of a permittivity of 100, and 30% of one of 1,000. Equivalent axes can differ by as much. Four cases were repeated whole on finer meshes, which moved their gaps by under 1%.", "In the first 63 repeats in Quantum ESPRESSO, with other potentials, PBEsol's 1/ε differed by a median 3%. Soft crystals differed more: KTaO₃'s permittivity was about 330 here and 2,500 there, and BaO's 109 and 75.", "A doped cell is one arrangement, and not an average over them. So the arrangement, and the cell's shape, can decide the sign of a change, and of a trend with the share.", "The learned potential slightly favours polar forms. Of the first 135 cells that were searched again from another seed, two ended lower, by 1 and 4 meV per formula unit. "], "static_permittivity_along_a_b_c": {"r²SCAN+rVV10": [26.3, 23.6, 23.6], "PBEsol": [30.2, 27.0, 27.0], "LDA": [27.9, 26.3, 26.3]}, "mean_static_permittivity": {"r²SCAN+rVV10": 24.5, "PBEsol": 28.1, "LDA": 26.8}, "principal_static_permittivities": {"r²SCAN+rVV10": [22.7, 24.5, 26.3], "PBEsol": [26.1, 28.0, 30.2], "LDA": [25.3, 27.3, 27.9]}, "optical_permittivity_along_a_b_c": {"PBEsol on the r²SCAN+rVV10 structure": [5.16, 5.04, 5.04], "PBEsol": [5.15, 5.03, 5.03], "LDA": [5.09, 5.01, 5.01]}, "along a (the most polarisable axis in PBEsol)": {"static_permittivity's_numerical_range": {"r²SCAN+rVV10": [25.9, 26.7], "PBEsol": [29.6, 30.9], "LDA": [27.4, 28.4]}, "permittivity_between_fields_of_±1_MV_per_cm": {"r²SCAN+rVV10": 26.3, "PBEsol": 30.2, "LDA": 27.9}, "polarisation_gained_in_each_field_uC_per_cm2": {"r²SCAN+rVV10": [2.24, 2.24], "PBEsol": [2.58, 2.58], "LDA": [2.38, 2.38]}, "energy_stored_in_each_field_J_per_cm3": {"r²SCAN+rVV10": [1.12, 1.12], "PBEsol": [1.29, 1.29], "LDA": [1.19, 1.19]}}, "soft_mode_along_a_b_c_per_cm": {"r²SCAN+rVV10": [150, 257, 257], "PBEsol": [128, 125, 125], "LDA": [145, 233, 233]}, "its_share_of_the_ions'_permittivity": {"r²SCAN+rVV10": [0.12, 0.11, 0.11], "PBEsol": [0.13, 0.1, 0.1], "LDA": [0.15, 0.1, 0.1]}, "the_cell's_lowest_and_highest_optical_vibration_per_cm": {"PBEsol": [45, 764]}, "gap_eV": {"r²SCAN+rVV10": 2.9, "PBEsol": 2.24, "LDA": 2.51, "HSE06": 3.91, "dielectric-dependent hybrid": 4.15}, "dielectric-dependent_hybrid's_share_of_exact_exchange": 0.197, "space_group": {"r²SCAN+rVV10": "Amm2, with a polar distortion", "PBEsol": "Amm2, with a polar distortion", "LDA": "Amm2, with a polar distortion"}, "a_b_c_A": {"r²SCAN+rVV10": [4.057, 4.091, 4.091], "PBEsol": [4.052, 4.087, 4.087], "LDA": [4.019, 4.047, 4.047]}, "angles_deg": {"r²SCAN+rVV10": [89.9, 90.0, 90.0], "PBEsol": [89.9, 90.0, 90.0], "LDA": [90.0, 90.0, 90.0]}, "volume_per_formula_unit_A3": {"r²SCAN+rVV10": 67.89, "PBEsol": 67.68, "LDA": 65.81}, "mean_polar_shift_of_Ti_along_a_b_c_A": {"r²SCAN+rVV10": [0.0, -0.094, -0.094], "PBEsol": [0.0, -0.095, -0.095], "LDA": [0.0, -0.083, -0.083]}, "polarisation_of_the_ions'_shifts_by_formal_charges_uC_per_cm2": {"r²SCAN+rVV10": 7.7, "PBEsol": 8.1, "LDA": 7.2}, "mean_angle_at_the_anions_that_join_octahedra_deg": {"r²SCAN+rVV10": 177.2, "PBEsol": 177.1, "LDA": 177.4}, "what_explains_them_in_r²SCAN+rVV10": {"by_element": {"Ba": {"mean_bond_A": 2.883, "shortest_bond_A": 2.827, "coordination": 12.0, "largest_shift_A": 0.06, "mean_PBEsol_born_charge_along_a_b_c_e": [2.77, 2.79, 2.79]}, "Ti": {"mean_bond_A": 1.95, "shortest_bond_A": 1.842, "coordination": 5.1, "largest_shift_A": 0.18, "mean_PBEsol_born_charge_along_a_b_c_e": [5.78, 5.61, 5.61]}, "Sn": {"mean_bond_A": 2.058, "shortest_bond_A": 2.02, "coordination": 6.0, "largest_shift_A": 0.03, "mean_PBEsol_born_charge_along_a_b_c_e": [4.84, 4.6, 4.6]}, "O": {"largest_shift_A": 0.08, "mean_PBEsol_born_charge_along_a_b_c_e": [-2.66, -2.59, -2.59]}}, "framework's_bonds": {"ideal": 48, "lost": 0, "new": 0}, "valence_edge": {"over_the_mean_potential_at_the_oxygen_cores_eV": 121.97, "elements'_shares": {"O": 0.99}}, "conduction_edge": {"over_the_mean_potential_at_the_oxygen_cores_eV": 124.87, "elements'_shares": {"Sn": 0.46, "O": 0.35, "Ti": 0.19}}}, "changes": {"from": "perovskite BaTiO₃, stress-free", "1000 over the mean static permittivity": {"r²SCAN+rVV10": 20.3, "PBEsol": 17.7, "LDA": 26.1, "methods_agree_on_the_sign": "yes"}, "the permittivity between fields of ±1 MV/cm along the most polarisable axis": {"r²SCAN+rVV10": -27.1, "PBEsol": -36.2, "LDA": -231.1, "methods_agree_on_the_sign": "yes"}, "the gap, in eV": {"r²SCAN+rVV10": 0.15, "PBEsol": -0.08, "LDA": 0.38, "HSE06": 0.04, "dielectric-dependent hybrid": 0.27, "methods_agree_on_the_sign": "no"}}, "r²SCAN+rVV10_structure": {"cell_A": [[8.114, 0.0, 0.0], [0.0, 8.181, 0.005], [0.0, 0.005, 8.181]], "fractional_positions": {"Ba": "0.0045 0.9965 0.9998; 0.0039 0.9979 0.4979; 0.0043 0.4998 0.9998; 0.0045 0.4998 0.4965; 0.4955 0.9965 0.9998; 0.4961 0.9979 0.4979; 0.4957 0.4998 0.9998; 0.4955 0.4998 0.4965", "Ti": "0.2500 0.2349 0.2495; 0.2500 0.7365 0.2365; 0.2500 0.7495 0.7349", "Sn": "0.2500 0.2498 0.7498; 0.7500 0.2503 0.2492; 0.7500 0.2495 0.7495; 0.7500 0.7506 0.2506; 0.7500 0.7492 0.7503", "O": "0.2500 0.2519 0.0069; 0.0078 0.2528 0.2497; 0.2500 0.0098 0.2519; 0.2500 0.2522 0.4937; 0.0010 0.2499 0.7499; 0.2500 0.9937 0.7522; 0.2500 0.7517 0.0117; 0.0079 0.7537 0.2537; 0.2500 0.5117 0.2517; 0.2500 0.7519 0.5098; 0.0078 0.7497 0.7528; 0.2500 0.5069 0.7519; 0.7500 0.2499 0.0000; 0.4922 0.2528 0.2497; 0.7500 0.0004 0.2500; 0.7500 0.2499 0.4990; 0.4990 0.2499 0.7499; 0.7500 0.9990 0.7499; 0.7500 0.7498 0.0010; 0.4921 0.7537 0.2537; 0.7500 0.5010 0.2498; 0.7500 0.7500 0.5004; 0.4922 0.7497 0.7528; 0.7500 0.5000 0.7499"}}, "run_times": ["a search with the learned potential PET-MAD, 3 runs (20 to 40 atoms): 73 to 155 s each on 16 vCPUs (AMD EPYC).", "PBEsol relaxation in VASP, 2 runs (40 atoms): 261 to 306 s each on 32 vCPUs (AMD EPYC, Intel Xeon).", "PBEsol forces on displaced atoms in VASP, 5 runs (40 atoms): 1,557 to 2,349 s each on 32 vCPUs (AMD EPYC).", "r²SCAN+rVV10 relaxation in VASP (40 atoms): 1,295 s on 32 vCPUs (AMD EPYC).", "PBEsol permittivity and Born charges by perturbation theory in VASP, 2 runs (40 atoms): 2,850 to 3,056 s each on 32 vCPUs (AMD EPYC).", "r²SCAN+rVV10 forces on displaced atoms in VASP, 6 runs (40 atoms): 855 to 1,795 s each on 32 vCPUs (AMD EPYC, Intel Xeon).", "r²SCAN+rVV10 relaxation under constant forces in VASP (40 atoms): 1,145 s on 32 vCPUs (Intel Xeon).", "r²SCAN+rVV10 levels on a fine mesh in VASP (40 atoms): 4,351 s on 32 vCPUs (AMD EPYC).", "PBEsol relaxation under constant forces in VASP (40 atoms): 338 s on 32 vCPUs (AMD EPYC).", "PBEsol levels on a fine mesh in VASP, 2 runs (40 atoms): 702 to 1,048 s each on 32 vCPUs (AMD EPYC).", "LDA relaxation in VASP (40 atoms): 540 s on 32 vCPUs (AMD EPYC).", "LDA forces on displaced atoms in VASP, 2 runs (40 atoms): 257 to 1,254 s each on 32 vCPUs (AMD EPYC).", "LDA permittivity and Born charges by perturbation theory in VASP (40 atoms): 3,499 s on 32 vCPUs (Intel Xeon).", "LDA relaxation under constant forces in VASP (40 atoms): 191 s on 32 vCPUs (Intel Xeon).", "LDA levels on a fine mesh in VASP (40 atoms): 752 s on 32 vCPUs (AMD EPYC).", "HSE06 single point in VASP, 3 runs (20 to 40 atoms): 410 to 1,379 s each on 32 vCPUs (AMD EPYC).", "dielectric-dependent hybrid single point in VASP (40 atoms): 1,215 s on 32 vCPUs (AMD EPYC).", "PBEsol relaxation in VASP, 7 runs (20 atoms): 140 to 409 s each on 16 vCPUs (AMD EPYC, Intel Xeon).", "PBEsol forces on displaced atoms in VASP, 4 runs (20 atoms): 578 to 845 s each on 16 vCPUs (AMD EPYC).", "r²SCAN+rVV10 relaxation in VASP, 2 runs (20 atoms): 628 to 1,662 s each on 16 vCPUs (AMD EPYC).", "PBEsol permittivity and Born charges by perturbation theory in VASP, 2 runs (20 atoms): 1,086 to 1,120 s each on 16 vCPUs (AMD EPYC, Intel Xeon).", "r²SCAN+rVV10 forces on displaced atoms in VASP, 4 runs (20 atoms): 716 to 1,218 s each on 16 vCPUs (AMD EPYC).", "LDA relaxation in VASP, 2 runs (20 atoms): 174 to 349 s each on 16 vCPUs (AMD EPYC, Intel Xeon).", "LDA forces on displaced atoms in VASP, 2 runs (20 atoms): 438 to 547 s each on 16 vCPUs (AMD EPYC).", "PBEsol levels on a fine mesh in VASP, 2 runs (20 atoms): 127 to 291 s each on 16 vCPUs (AMD EPYC, Intel Xeon)."]}